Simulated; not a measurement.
{"formula": "LiTi2O4", "space_group": "Fd-3m", "property": "relaxed structure and ground state", "method": {"name": "LAK", "program": "VASP 6.6.1", "in_general": "The crystal is relaxed with density functional theory in VASP, a plane-wave PAW code, using LAK, a meta-GGA functional, with spin. DFT starts from a learned potential's guess (PET-MAD or PET-OMat) where that lies near the starting structure, and from the starting structure too where the guess goes far. A few collinear magnetic orders are tried wherever a moment survives, and the relaxation keeps the starting symmetry unless such an order lowers it. All this is at 0 K, for perfectly ordered crystals, without zero-point energy, spin–orbit coupling, a Hubbard U or long-range dispersion forces. VASP gives the energies, forces and stresses, and our own optimiser moves the atoms and the cell, with the stress corrected for the finite cutoff.", "caveats": ["The ground state's runs didn't search the filling of the open d or f shell, so a state of lower energy, perhaps with a gap, may have been missed."]}, "caution": "Some of these results are doubtful; see the notes after them.", "structure": {"origin_choice": 2, "cell": {"a": 8.442}, "sites": [["Li", "8a", 0.125, 0.125, 0.125], ["Ti", "16d", 0.5, 0.5, 0.5], ["O", "32e", 0.2626, 0.2626, 0.2626]], "relaxed_in": "LAK", "starting_structure": "a measured one from the Crystallography Open Database", "before_relaxation": {"space_group": "Fd-3m", "origin_choice": 2, "cell": {"a": 8.391}, "sites": [["Li", "8a", 0.125, 0.125, 0.125], ["Ti", "16d", 0.5, 0.5, 0.5], ["O", "32e", 0.265, 0.265, 0.265]]}}, "values": {"volume_Å3_per_atom": 10.74, "density_g_per_cm3": 3.68, "formation_energy_eV_per_atom": -3.109, "band_gap_eV": 0.0, "magnetic_order": "ferromagnetic", "net_spin_moment_μB_per_formula_unit": 0.68, "largest_atomic_spin_moment_μB": 0.24}, "measured": ["Measured at an unlisted temperature: a = 8.391 Å (Deschanvres et al., Materials Research Bulletin, 1971; COD 1001100). The relaxed volume is 1.8% larger. In the measured cell, the relaxed fractional coordinates put every atom within 0.04 Å of its measured place."], "notes_on_the_results": {"notes": ["Relaxed LiTi₂O₄: space group Fd-3m, 14 atoms in the primitive cell, 10.74 Å³ per atom, 3.68 g/cm³", "Neighbours: Li has 4 O at 2.01 Å [LiO₄ tetrahedron]. Ti has 6 O at 2.01 Å [TiO₆ octahedron, angles 84 to 96°]. O has 3 Ti at 2.01 Å and 1 Li at 2.01 Å. The shortest Ti–Ti distance is 2.98 Å, Li–Ti 3.50 Å and Li–Li 3.66 Å.", "Formation energy: −3.109 eV per atom, from bcc Li (space group Im-3m), ω-Ti (space group P6/mmm, ferrimagnetic in LAK, unlike the real metal; LAK puts this form 16 meV per atom lower than hcp Ti) and O₂ molecules.", "Magnetism: undecided, since the lowest states are too close to rank with confidence. One has opposed spins and no net moment, and the results here are for another, which is ferromagnetic, with a net moment of 0.68 μB per formula unit (μ₀M = 0.106 T). The moments within atomic spheres, whose radii are about 0.4 of each atom's shortest bond and so grow with it, are Ti 0.24 μB.", "This is the lowest state found from six collinear starts. On the structure relaxed from parallel spins, rougher runs with fewer k-points give the states these energies in meV per Ti, by the share of Ti–Ti pairs that are opposed: parallel, −6.9; 1/3 at 2.98 Å, −6.3; no moments, 0. With the full k-points, and relaxed only where that promised a gain, the best other state lies 4.6 meV per Ti higher.", "Band gap (LAK): none, as the valence and conduction bands overlap, by at least 0.65 eV. The density of states at the Fermi level, averaged over about 0.1 eV, is 0.25 per eV per atom. Its spin polarisation is 27%, in favour of the majority spin."]}, "run_times": {"this_calculation": ["VASP, LAK single point, 11 runs: from 2.1 min (14 atoms, 5×5×5 k-mesh, light settings) to 17 min (14 atoms, 432 k-points, spin-polarised) on 4 vCPUs, summing to 81 min.", "The learned potential PET-OMat, finite-difference Hessian to precondition DFT's relaxation, 4 runs: from 8 s (14 atoms) to 12 s (28 atoms) on 4 vCPUs (AMD EPYC), summing to 39 s.", "VASP, LAK relaxation, 3 runs (3 steps): from 3.2 min (14 atoms, 5×5×5 k-mesh) to 23 min (28 atoms, 64 k-points, spin-polarised) on 16 vCPUs, summing to 45 min.", "VASP, LAK relaxation (28 atoms, 216 k-points, spin-polarised, 3 steps): 21 min on 32 vCPUs (Intel Xeon).", "VASP, LAK single point with band energies (14 atoms, 432 k-points, bands at 206 k-points, spin-polarised): 23 min on 16 vCPUs (Intel Xeon).", "Together these used 35 vCPU-hours."]}}